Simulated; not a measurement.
{"formula": "La3Ag3Sb4", "space_group": "I-43d", "property": "orbital make-up of the electronic states", "method": {"name": "r²SCAN+rVV10, with Löwdin's projections of the states", "program": "our DFT code", "known_error": "In our tests on 61 crystals, our DFT code and VASP agreed within 0.05 eV on a centre and 1 point on a share nine times in ten, but another choice of orbitals often changes a share by 10 to 60% of itself, and typically moves a centre by 0.1 eV, or by 0.3 for an early metal's d and 0.7 for a metal's p."}, "notes": ["Our DFT code projects the states on free atoms' orbitals, made orthogonal by Löwdin's method, and our own script averages over energy, so counts and shares are approximate.", "A shell's centre is the mean energy of the middle 80% of its filled states, over all its element's atoms, and its marks are the means around their 10% and 90% points. Its count includes its share of the bonds, so a formally empty shell has one too.", "Energies are from the valence-band top, and states are counted down to −12 eV, or −17 for La 5d, Sb 5s and Sb 5p. A shell may have gaps between its marks, so its centre is a mean and needn't be a level. Weight in a distant band can pull a mark far out, and the centre too.", "The shares of the highest filled and the lowest empty state are means over any states that are degenerate with them. Those within 0.3 eV can differ, since a flatter band nearby can outweigh that state.", "The rest of the states lies in shells that aren't named, such as most elements' outer s, or in no orbital, as between the atoms. Most metals' empty p shells aren't projected on, so their neighbours' counts and shares take in part of that weight.", "The d shell of La is wide enough to take in part of the neighbours' states, so its weight in the filled states can be too high.", "The f shell of La is empty in the free atom, so its count is mixed in from other states, and its weight in the filled states depends much on the projection.", "r²SCAN puts the empty f levels of La too low, so their share of the lowest empty states can be too high.", "These states are calculated without spin–orbit coupling, which would split Sb 5p.", "The remaining notes are on the crystal's structure and ground state.", "Without spin–orbit coupling, a narrow gap in r²SCAN+rVV10 of a compound of Sb, Te, Hg or Tl can be too wide as well as too narrow.", "With spin–orbit coupling a gap in r²SCAN+rVV10 is usually too narrow, so it needn't be nearer the real one than the gap without."], "caution": "The crystal's structure or ground state is in some doubt; see the notes after the results.", "values": {"filled_shells": {"La 5d": {"electrons_per_atom": 2.2, "centre_eV": -2.3, "lower_mark_eV": null, "upper_mark_eV": -0.5}, "La 4f": {"electrons_per_atom": 0.2, "centre_eV": -1.49, "lower_mark_eV": -5.4, "upper_mark_eV": -0.2}, "Ag 4d": {"electrons_per_atom": 9.7, "centre_eV": -5.26, "lower_mark_eV": -5.6, "upper_mark_eV": -4.4}, "Sb 5s": {"electrons_per_atom": 1.6, "centre_eV": -8.99, "lower_mark_eV": -9.7, "upper_mark_eV": -5.0}, "Sb 5p": {"electrons_per_atom": 3.8, "centre_eV": -2.06, "lower_mark_eV": -5.0, "upper_mark_eV": -0.5}}, "shares_within_0.3_eV_of_the_valence_band_top_percent": {"Sb 5p": 61, "La 5d": 22, "La 4f": 7, "Ag 4d": 4, "Sb 5s": 1, "the rest": 6}, "shares_within_0.3_eV_of_the_conduction_band_bottom_percent": {"La 5d": 55, "Sb 5p": 18, "La 4f": 9, "Ag 4d": 5, "the rest": 12}, "shares_of_the_highest_filled_state_percent": {"Sb 5p": 63, "La 5d": 20, "La 4f": 9, "Ag 4d": 3, "Sb 5s": 1, "the rest": 6}, "shares_of_the_lowest_empty_state_percent": {"La 5d": 59, "Sb 5p": 16, "Ag 4d": 6, "La 4f": 6, "the rest": 13}}, "structure": {"cell": {"a": 10.175}, "sites": [["La", "12a", 0.375, 0, 0.25], ["Ag", "12b", 0.875, 0, 0.25], ["Sb", "16c", 0.0824, 0.0824, 0.0824]], "relaxed_in": "r²SCAN+rVV10", "starting_structure": "a calculated one from the Alexandria database"}, "ground_state": {"method": "r²SCAN+rVV10", "program": "our DFT code", "energy_above_hull_meV_per_atom": 44, "magnetic_order": "none"}, "notes_on_the_results": {"notes": ["Part of La 5d lies far down, among the s bands, which pull its lower mark down to −7.3 eV, so that isn't given as a value.", "The remaining notes are on the crystal's structure and ground state.", "The ground state's band edges weren't searched for again with spin–orbit coupling, so its gap with that may be too wide."]}, "run_times": {"this_property": ["Our DFT code, r²SCAN+rVV10 single point with density of states (20 atoms, 4×4×4 k-mesh, 8×8×8 k-mesh for the density of states): 58 s on 16 vCPUs (AMD EPYC)."]}}